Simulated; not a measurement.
{"formula": "BaTaF7", "space_group": "Pa-3", "property": "point defect", "of": {"defect": "interstitial H"}, "method": {"name": "HSE06 supercell at one k-point, with the atoms held where r²SCAN left them after a search in PBEsol, and corrected for its size", "program": "VASP 6.6.1, with our DFT code for the band gap and the permittivities, and pydefect 0.10.1 for the correction", "known_error": "Hydrogen's levels were 0.09 eV from measured ones on average in eight semiconductors, though in wide gaps it came out deep where a shallow state is also seen."}, "notes": ["Only its likeliest places were calculated, so a lower one may have been missed.", "The remaining notes are on the crystal's structure and ground state.", "The gap of a halide in r²SCAN is typically 25 to 35% too narrow, by our tests."], "caution": "Some of these results are doubtful; see the notes after them.", "structure": {"cell": {"a": 9.908}, "sites": [["Ba", "4a", 0, 0, 0], ["Ba", "4b", 0.5, 0.5, 0.5], ["Ta", "8c", 0.2234, 0.2234, 0.2234], ["F", "8c", 0.3358, 0.3358, 0.3358], ["F", "24d", 0.0529, 0.1178, 0.2561], ["F", "24d", 0.1008, 0.1348, 0.7747]], "relaxed_in": "r²SCAN", "starting_structure": "a calculated one from the Materials Project"}, "values": {"stable_charges": null, "transition_levels": null}, "ground_state": {"method": "r²SCAN", "program": "our DFT code", "energy_above_hull_meV_per_atom": 0, "magnetic_order": "none"}, "notes_on_the_results": {"notes": ["Charges from +1 to −3 were calculated, in a supercell of 72 atoms whose images lie 9.9 Å apart. There, at one mean-value k-point, away from Γ, VASP relaxed 16 defect structures with PBEsol, and then, with r²SCAN, the best at each charge that the defect held. A relaxation stops, often at its first step in the second functional, once it is predicted to gain under 4 meV more in the first or 8 meV in the second, and that gain is counted. One that runs out of steps may have up to 50 meV left. The size correction (after Kumagai and Oba) uses a static permittivity of 10.0.", "VASP then ran HSE06 on three of the defect's structures and on the perfect cell, with the atoms held. Those are the states that were stable in r²SCAN or might become so, and the hybrid hasn't tested any other charge. The valence-band top is the perfect cell's highest level, moved by r²SCAN's step from its k-point to the true top, and the gap of 8.1 eV is HSE06's by our DFT code. These values leave out spin–orbit coupling, which narrows the ground state's gap by 0.06 eV.", "Its levels in HSE06 aren't settled, since not every run finished soundly.", "Counting from the valence-band top, the study from r²SCAN's energies, in the same gap, has (+1/−1) at 6.14 eV.", "These further numbers aren't settled. By HSE06's own states, at +1 and −1, (+1/−1) lies 1.84 eV below the conduction-band bottom.", "The remaining notes are on the crystal's structure and ground state.", "Learned potentials relaxed some other structures of this formula and put them higher, and DFT didn't calculate them, so one may still be lower."]}, "run_times": {"this_property": ["Our DFT code, r²SCAN single point (72 atoms, 3×3×3 k-mesh): 11 s on 16 vCPUs (AMD EPYC).", "Our DFT code, HSE06 single point with band energies (72 atoms, 2×2×2 k-mesh, bands at 2 k-points): 5.7 min on 32 vCPUs (AMD EPYC).", "Our DFT code, r²SCAN single point with band energies (72 atoms, 3×3×3 k-mesh, bands at 4 k-points): 15 s on 16 vCPUs (AMD EPYC).", "Our DFT code, r²SCAN DFPT Γ-point phonons, permittivity and Born charges with their ground state (72 atoms, 3×3×3 k-mesh, further k-points of its own for the field's response): 5.8 min on 16 vCPUs (AMD EPYC).", "pydefect, finite-size charge corrections, 18 runs: 2 to 4 s each on 4 vCPUs, summing to 43 s.", "Its runs, timed or not, include those on the perfect crystal, and the semilocal search for the defect's structures."]}}